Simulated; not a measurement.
{"formula": "Ga3Al13", "space_group": "Amm2", "property": "electric field gradients and quadrupole couplings", "method": {"name": "r²SCAN", "program": "dft", "known_error": "In our tests on 74 crystals, 83 quadrupole couplings of various elements lay typically 10% from the measured ones, and within 25% four times in five, though small ones can be far off."}, "notes": ["The gradients are for atoms at rest. Vzz is the tensor's principal value of largest size. A coupling is the size of eQVzz/h, for the isotope's tabulated quadrupole moment Q (Stone, IAEA, INDC(NDS)-0833, 2021). A site's number counts its element's sites in the structure's order."], "caution": "Some of these results are doubtful; see the notes after them.", "values": {"sites": {"Ga1": {"Vzz_1e21_V_per_m2": -1.04, "asymmetry": 0.34, "isotope": "69Ga", "quadrupole_coupling_size_MHz": 4.28, "highest_NQR_line_MHz": 2.18}, "Ga2": {"Vzz_1e21_V_per_m2": null}, "Al1": {"Vzz_1e21_V_per_m2": -0.38, "asymmetry": 0.02, "Vzz_axis": "along b", "isotope": "27Al", "quadrupole_coupling_size_MHz": 1.36, "highest_NQR_line_MHz": 0.409}, "Al2": {"Vzz_1e21_V_per_m2": 0.3, "asymmetry": 0.83, "Vzz_axis": "along c", "isotope": "27Al", "quadrupole_coupling_size_MHz": 1.05, "highest_NQR_line_MHz": 0.285}, "Al3": {"Vzz_1e21_V_per_m2": 0.22, "asymmetry": 0.98, "isotope": "27Al", "quadrupole_coupling_size_MHz": 0.778, "highest_NQR_line_MHz": 0.206}, "Al4": {"Vzz_1e21_V_per_m2": 0.24, "asymmetry": 0.14, "Vzz_axis": "along its bonds to Al and Ga", "isotope": "27Al", "quadrupole_coupling_size_MHz": 0.844, "highest_NQR_line_MHz": 0.252}, "Al5": {"Vzz_1e21_V_per_m2": 0.73, "asymmetry": 0.22, "Vzz_axis": "at 70° to its shortest bond (to Al)", "isotope": "27Al", "quadrupole_coupling_size_MHz": 2.57, "highest_NQR_line_MHz": 0.764}, "Al6": {"Vzz_1e21_V_per_m2": -0.31, "asymmetry": 0.27, "Vzz_axis": "at 86° to its shortest bond (to Ga)", "isotope": "27Al", "quadrupole_coupling_size_MHz": 1.1, "highest_NQR_line_MHz": 0.326}, "Al7": {"Vzz_1e21_V_per_m2": 0.73, "asymmetry": 0.5, "Vzz_axis": "towards a neighbouring Ga", "isotope": "27Al", "quadrupole_coupling_size_MHz": 2.6, "highest_NQR_line_MHz": 0.748}}}, "structure": {"cell": {"a": 7.95, "b": 8.043, "c": 8.053}, "sites": [["Ga", "2a", 0, 0, 0], ["Ga", "4c", 0.2537, 0, 0.2582], ["Al", "2a", 0, 0, 0.5067], ["Al", "2b", 0.5, 0, 0.0047], ["Al", "2b", 0.5, 0, 0.5076], ["Al", "4c", 0.2502, 0, 0.7547], ["Al", "4d", 0, 0.2482, 0.2542], ["Al", "4e", 0.5, 0.2479, 0.7559], ["Al", "8f", 0.2507, 0.2502, 0.506]], "relaxed_in": "r²SCAN", "starting_structure": "a calculated one from the Alexandria database"}, "ground_state": {"method": "r²SCAN", "program": "dft", "energy_above_hull_meV_per_atom": 40, "magnetic_order": "none"}, "notes_on_the_results": {"notes": ["In 10²¹ V/m², Vzz comes out as +0.88 (asymmetry 0.11) at Ga2. That isn't given as a value, since it changes much with the k-points.", "At Al1, a coarser mesh of k-points changes the gradient by 15%.", "At Al2, a coarser mesh of k-points changes the gradient by 24%.", "At Al3, a coarser mesh of k-points changes the gradient by 18%.", "At Al4, a coarser mesh of k-points changes the gradient by 24%.", "At Al5, a coarser mesh of k-points changes the gradient by 7%.", "At Al6, a coarser mesh of k-points changes the gradient by 21%.", "At Al7, a coarser mesh of k-points changes the gradient by 6%.", "By Löwdin's projections, Al1's p orbital along the axis of Vzz holds 0.69 electrons, and the two across it 0.66 each on average; Al5's p orbital along the axis of Vzz holds 0.63 electrons, and the two across it 0.67 each on average; Al7's p orbital along the axis of Vzz holds 0.63 electrons, and the two across it 0.68 each on average. These counts move charge from anions to cations, so they compare only between sites with like neighbours, and to about 0.03 electron. In our tests an imbalance of under 0.2 electron followed the gradient poorly.", "At Ga1, a coarser mesh of k-points may change the gradient by up to a quarter, or by 0.04 × 10²¹ V/m² where it is small.", "Where the asymmetry is near 1, Vzz's sign and axis say little."]}, "run_times": {"this_property": ["r²SCAN single point with electric field gradients, 2 runs (16 atoms): 10 s (360 k-points) and 16 s (720 k-points) on 16 vCPUs (AMD EPYC).", "r²SCAN single point (16 atoms, 392 k-points): 15 s on 16 vCPUs (AMD EPYC).", "Together these used 11 vCPU-minutes."]}}